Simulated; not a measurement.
{"formula": "Ga4TiO8", "space_group": "C2/m", "property": "point defect", "of": {"defect": "Ga vacancy", "site": ["Ga", "4i", 0.4642, 0, 0.2877]}, "method": {"name": "HSE06 supercell at one k-point, with the atoms held where r²SCAN left them after a search in PBEsol, and corrected for its size", "program": "VASP 6.6.1, with our DFT code for the band gap and the permittivities, and pydefect 0.10.1 for the correction", "known_error": "This sort of defect wasn't checked systematically, but donors' levels deeper than 0.1 eV were 0.3 eV from measured ones on average, and anion vacancies' 0.5 eV; it binds localised holes less deeply than our study in r²SCAN, by up to 2 eV in the widest gaps."}, "notes": ["VASP then ran HSE06 on six of the defect's structures and on the perfect cell, with the atoms held. Those are the states that were stable in r²SCAN or might become so, and the hybrid hasn't tested any other charge. The valence-band top is the perfect cell's highest level, moved by r²SCAN's step from its k-point to the true top, and the gap of 4.3 eV is HSE06's by our DFT code.", "At a charge of −1 or above, the vacancy's holes can bond the anions around it in many ways. So further starting structures brought those anions together, or moved one towards the empty site. The most promising new structures, if any, were also relaxed in r²SCAN, and count where it finds them clearly lower. A still lower one isn't ruled out.", "Only the nearest neighbours are listed, so longer bonds may be left out.", "In such a compound of Ti, HSE06's gap may be too wide as well as too narrow, and the levels' depths err with it.", "The remaining notes are on the crystal's structure and ground state.", "The gap in r²SCAN is typically 20 to 30% too narrow, by our tests."], "caution": "Some of these results are doubtful; see the notes after them.", "structure": {"cell": {"a": 12.234, "b": 3.023, "c": 9.495, "beta": 124.29}, "sites": [["Ga", "4i", 0.2402, 0, 0.6362], ["Ga", "4i", 0.4642, 0, 0.2877], ["Ti", "2a", 0, 0, 0], ["O", "4i", 0.1076, 0, 0.6891], ["O", "4i", 0.1657, 0, 0.2202], ["O", "4i", 0.3547, 0, 0.5406], ["O", "4i", 0.4428, 0, 0.0794]], "relaxed_in": "r²SCAN", "starting_structure": "a calculated one from the Materials Project"}, "values": {"host_band_gap_eV": 4.26, "stable_charges": null, "transition_levels": [{"charges": "+3/+2", "above_valence_band_eV": null, "below_conduction_band_eV": null}, {"charges": "+2/-3", "above_valence_band_eV": null, "below_conduction_band_eV": null}]}, "ground_state": {"method": "r²SCAN", "program": "our DFT code", "energy_above_hull_meV_per_atom": 5, "magnetic_order": "none"}, "notes_on_the_results": {"notes": ["Charges from +3 to −3 were calculated, in a supercell of 65 atoms whose images lie 9.5 Å apart. There, at one mean-value k-point, away from Γ, VASP relaxed 52 defect structures with PBEsol, and then, with r²SCAN, the best at each charge that the defect held. A relaxation stops, often at its first step in the second functional, once it is predicted to gain under 4 meV more in the first or 8 meV in the second, and that gain is counted. One that runs out of steps may have up to 50 meV left. The size correction (after Kumagai and Oba) uses a static permittivity of 10 to 79 by axis. Of two sites it is on the one that is lowest at a charge of −3, by 2.18 eV in PBEsol. Its other charges were started only there, and on another site its levels may differ.", "As the Fermi level rises through the gap, the defect's charge seems to go from +3 to +2, then −3. (+3/+2) isn't settled, and came out 1.14 eV above the valence-band top and 3.12 eV below the conduction-band bottom. (+2/−3) isn't settled: at a charge of −1, a further hole may well be held like the one before it, but this method can't show by how much. The charge of +2 may not be stable at all, since the state at a charge of −1 may lie lower.", "Counting from the valence-band top, the study from r²SCAN's energies, in the same gap, has (+3/+2) at 0.80 eV; (+2/−2) unsettled at 1.32 eV; (−2/−3) at 1.51 eV. That study's energy at a charge of −2 isn't plain r²SCAN's, whose self-interaction tends to spread a carrier. The trapped hole's energy is taken from its orbital, as calculated in the same structure without that carrier. Not all of that study's levels are settled.", "At a charge of −3, one Ga atom nearby moves 1.8 Å, to lie between two empty sites, and then has 6 O at 1.98 to 2.02 Å. At a charge of +2, with one unpaired electron and 66% of the atoms' spin on one O, one O atom nearby moves 2.0 Å, into the empty site, and then has 2 O at 1.44 Å. At a charge of +3, one O atom nearby moves 2.4 Å, into the empty site, and then has 2 O at 1.43 to 1.47 Å, while one other O atom moves 2.1 Å, and 4 atoms have between them formed 3 O–O bonds of 1.43 to 1.47 Å.", "At a charge of +1, HSE06 leaves a force of 1.6 eV/Å, net of any in the perfect cell, on an atom of a localised state that misses being stable by 0.18 eV, so that state might gain up to some tenths of an eV by relaxing. With self-interaction taken out, the study in r²SCAN traps a hole 1.51 eV from the valence-band top, at a charge of −2. Methods can differ by half an eV or more on such a carrier, even on one structure.", "These further numbers aren't settled. By HSE06's own states, at +3, +2, +1, 0, −2 and −3, (+2/−3) lies 1.42 eV above the valence-band top."]}, "run_times": {"this_property": ["Our DFT code, r²SCAN single point (13 atoms, 81 k-points): 9 s on 4 vCPUs (AMD EPYC).", "Our DFT code, HSE06 single point with band energies (13 atoms, 81 k-points, bands at 1 k-point): 51 s on 16 vCPUs (AMD EPYC).", "Our DFT code, r²SCAN single point with band energies (13 atoms, 135 k-points, bands at 4 k-points): 10 s on 4 vCPUs (AMD EPYC).", "Our DFT code, r²SCAN DFPT Γ-point phonons, permittivity and Born charges with their ground state (13 atoms, 81 k-points, further k-points of its own for the field's response): 31 s on 16 vCPUs (AMD EPYC).", "Our DFT code, r²SCAN DFPT Γ-point phonons with their ground state (13 atoms, 240 k-points): 30 s on 16 vCPUs (AMD EPYC).", "pydefect, finite-size charge corrections, 70 runs: 2 to 4 s each on 4 vCPUs (AMD EPYC), summing to 3.3 min.", "Its runs, timed or not, include those on the perfect crystal, and the semilocal search for the defect's structures."]}}